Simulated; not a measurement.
{"formula": "Ba2CuAu6Ga", "space_group": "R-3m", "property": "Bader charges", "method": {"name": "r²SCAN, with Bader's analysis of the density", "program": "our DFT code", "known_error": "In our tests on over 100 crystals, our DFT code's and VASP's mean charges of an element differed by 0.01 e in the median, and by about 0.3 e at most, in perchlorates, where our DFT code's match a calculation with all the electrons."}, "notes": ["A Bader charge is not an oxidation state: in a salt it's usually smaller, and in an alloy it also counts how the atoms share the space.", "Our own script averages the atoms' charges, and gives any maximum of the density on a bond between two like atoms of a non-metal or metalloid to those atoms.", "Electrons between the atoms, as in an electride, count as an atom's unless the density has a maximum there.", "The values leave out spin–orbit coupling."], "values": {"mean_charges_e": {"Ba": 1.41, "Cu": 0.25, "Au": -0.62, "Ga": 0.67}, "mean_basin_volumes_Å3": {"Ba": 27.5, "Cu": 13.3, "Au": 26.6, "Ga": 12.8}}, "structure": {"cell": {"a": 6.858, "c": 17.715}, "sites": [["Ba", "6c", 0, 0, 0.2812], ["Cu", "3a", 0, 0, 0], ["Au", "18h", 0.1396, 0.8604, 0.1086], ["Ga", "3b", 0, 0, 0.5]], "relaxed_in": "r²SCAN", "starting_structure": "a calculated one from the Alexandria database"}, "ground_state": {"method": "r²SCAN", "program": "our DFT code", "energy_above_hull_meV_per_atom": 47, "magnetic_order": "none"}, "run_times": {"this_property": ["Our DFT code, r²SCAN single point with Bader charges (10 atoms, 7×7×7 k-mesh): 31 s on 4 vCPUs (AMD EPYC)."]}}